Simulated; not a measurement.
{"formula": "TiSi", "space_group": "Cmcm", "property": "surface energy and work function", "of": {"face": "(0 0 1)", "termination": "TiSi, with TiSi at 1.80 Å beneath it as cut"}, "method": {"name": "r²SCAN on a slab", "program": "dft", "known_error": "In our r²SCAN tests, work functions were 0.2 eV too low on average and up to 0.7 (37 faces of 16 crystals), and five elements' mean surface energies within 21% of measurement; compounds' are untested."}, "notes": ["The surface stress is rough: in our test on one face of a metal, it went from 0.8 to 1.9 N/m with the mesh and the thickness.", "The slab is bare and stoichiometric. A learned potential (PET-OMat) chose its cut and starting positions, from which r²SCAN relaxed it. A reconstruction may have been missed, and no other thickness was tried."], "values": {"surface_energy_J_per_m2": 1.97, "work_function_eV": 4.0, "tensile_surface_stress_averaged_over_directions_N_per_m": 2.1, "outer_atoms_move_out_from_slab_middle_A": {"Ti": -0.16, "Si": 0.13}}, "structure": {"cell": {"a": 3.509, "b": 9.358, "c": 3.593}, "sites": [["Ti", "4c", 0, 0.144, 0.25], ["Si", "4c", 0, 0.4171, 0.25]], "relaxed_in": "r²SCAN", "starting_structure": "a calculated one from the Alexandria database", "slab": {"atoms": 16, "thickness_A": 14.4, "surface_cell": {"a": 3.51, "b": 5.0, "gamma": 110.6}}}, "ground_state": {"method": "r²SCAN", "program": "dft", "energy_above_hull_meV_per_atom": 0, "magnetic_order": "none"}, "notes_on_the_results": {"notes": ["The cut breaks 24.4 Ti–Si (2.58 Å), 18.3 Ti–Ti (3.20 to 3.24 Å) and 6.1 Si–Si (2.37 Å) bonds per nm², for the two new faces together."]}, "run_times": {"this_property": ["The learned potential PET-OMat, first guess at the structure, which DFT may not use (4 atoms): 9 s on 4 vCPUs (AMD EPYC).", "The learned potential PET-OMat, screening and relaxations of candidate slabs, 3 runs (at most 112 atoms): from 28 s (1 face) to 93 s (13 faces) on 16 vCPUs (AMD EPYC), summing to 2.5 min.", "r²SCAN relaxation in a fixed cell, 3 runs (cell with vacuum): from 13 s (12 atoms, 121 k-points, 4 steps) to 31 s (24 atoms, 64 k-points, 5 steps) on 16 vCPUs (AMD EPYC), summing to 60 s.", "r²SCAN single point, 3 runs (cell with vacuum): from 12 s (12 atoms, 256 k-points) to 30 s (24 atoms, 121 k-points) on 16 vCPUs (AMD EPYC), summing to 59 s.", "r²SCAN single point, 3 runs (4 atoms): from 25 s (4,864 k-points) to 41 s (3,267 k-points) on 4 vCPUs (AMD EPYC), summing to 95 s.", "Together these used 79 vCPU-minutes.", "These runs were for 3 cuts of its faces together."]}}